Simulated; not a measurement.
{"formula": "V6WCr5", "space_group": "Cmmm", "property": "orbital make-up of the electronic states", "method": {"name": "r²SCAN, with Löwdin's projections of the states", "program": "our DFT code", "known_error": "In our tests on 61 crystals, our DFT code and VASP agreed within 0.05 eV on a centre and 1 point on a share nine times in ten, but another choice of orbitals often changes a share by 10 to 60% of itself, and typically moves a centre by 0.1 eV, or by 0.3 for an early metal's d and 0.7 for a metal's p."}, "notes": ["Our DFT code projects the states on free atoms' orbitals, made orthogonal by Löwdin's method, and our own script averages over energy, so counts and shares are approximate.", "A shell's centre is the mean energy of the middle 80% of its filled states, over all its element's atoms, and its marks are the means around their 10% and 90% points. Its count includes its share of the bonds, so a formally empty shell has one too.", "Energies are from the Fermi level, and states are counted down to −17 eV. A shell may have gaps between its marks, so its centre is a mean and needn't be a level. Weight in a distant band can pull a mark far out, and the centre too.", "Densities of states are of both spins, and are converged to about 5%, except beside narrow peaks and in dips. Those at the Fermi level are averaged over about 0.1 eV, so beside a steep edge they take in its tail.", "The rest of the states lies in shells that aren't named, such as most elements' outer s, or in no orbital, as between the atoms. Most metals' empty p shells aren't projected on, so their neighbours' counts and shares take in part of that weight.", "These states are calculated without spin–orbit coupling, which would split W 5d.", "The remaining notes are on the crystal's structure and ground state.", "r²SCAN puts the magnetic metals Cr, Fe and Co too low in energy beside many of their compounds, so one that has been made can seem unstable, most of all where that element is among its competing phases.", "r²SCAN can give a metal moments that are too large, or that the real one lacks, and can choose the wrong order."], "values": {"filled_shells": {"V 3d": {"electrons_per_atom": 3.9, "centre_eV": -1.6, "lower_mark_eV": -3.3, "upper_mark_eV": -0.4}, "W 5d": {"electrons_per_atom": 5.2, "centre_eV": -2.2, "lower_mark_eV": -3.7, "upper_mark_eV": -0.5}, "Cr 3d": {"electrons_per_atom": 5.2, "centre_eV": -1.62, "lower_mark_eV": -3.2, "upper_mark_eV": -0.4}}, "states_at_the_fermi_level_per_eV_per_atom": 1.04, "mean_states_per_eV_per_atom_in_ranges_from_the_fermi_level": {"−1.5 to 0 eV": 1.62, "−0.3 to 0 eV": 1.24, "0 to 0.3 eV": 0.84, "0 to 1.5 eV": 0.5}, "shares_at_the_fermi_level_percent": {"V 3d": 43, "Cr 3d": 37, "W 5d": 6, "the rest": 13}, "states_at_the_fermi_level_per_eV_per_atom_of_its_element": {"V 3d": 0.91, "W 5d": 0.75, "Cr 3d": 0.94}}, "structure": {"cell": {"a": 4.184, "b": 12.579, "c": 5.92}, "sites": [["V", "4k", 0, 0, 0.2566], ["V", "8n", 0, 0.331, 0.2537], ["W", "2b", 0.5, 0, 0], ["Cr", "2c", 0.5, 0, 0.5], ["Cr", "4i", 0, 0.169, 0], ["Cr", "4j", 0, 0.1674, 0.5]], "relaxed_in": "r²SCAN", "starting_structure": "a calculated one from the Alexandria database"}, "ground_state": {"method": "r²SCAN", "program": "our DFT code", "energy_above_hull_meV_per_atom": 59, "magnetic_order": "ferrimagnetic"}, "notes_on_the_results": {"notes": ["Within 1.5 eV of the Fermi level the density of states, per eV and atom and averaged over about 0.1 eV, is highest (1.90) at −0.80 eV. It stays above half of that from −2.12 to +0.08 eV, which reaches beyond those 1.5 eV. Within 1.5 eV of the Fermi level it is lowest (0.31) at +1.15 eV."]}, "run_times": {"this_property": ["Our DFT code, r²SCAN single point with density of states (12 atoms, 486 k-points, 3,179-point k-mesh for the density of states, spin-polarised): 2.1 min on 16 vCPUs (AMD EPYC)."]}}